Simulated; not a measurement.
{"formula": "YPd4Si", "space_group": "Cmmm", "property": "electric field gradients and quadrupole couplings", "method": {"name": "r²SCAN", "program": "our DFT code", "known_error": "In our tests on 74 crystals, 83 quadrupole couplings of various elements lay typically 10% from the measured ones, and within 25% four times in five, though small ones can be far off."}, "notes": ["The gradients are for atoms at rest. Vzz is the tensor's principal value of largest size. A coupling is the size of eQVzz/h, for the isotope's tabulated quadrupole moment Q (Stone, IAEA, INDC(NDS)-0833, 2021). A site's number counts its element's sites in the structure's order."], "caution": "Some of these results are doubtful; see the notes after them.", "values": {"sites": {"Y": {"Vzz_1e21_V_per_m2": 8.59, "asymmetry": 0.45}, "Pd1": {"Vzz_1e21_V_per_m2": 7.99, "asymmetry": 0.43, "Vzz_axis": "at 53° to its shortest bond (to Si)", "isotope": "105Pd", "quadrupole_coupling_size_MHz": 128, "highest_NQR_line_MHz": 37.0}, "Pd2": {"Vzz_1e21_V_per_m2": -5.12, "asymmetry": 0.34, "Vzz_axis": "along c", "isotope": "105Pd", "quadrupole_coupling_size_MHz": 81.6, "highest_NQR_line_MHz": 24.0}, "Si": {"Vzz_1e21_V_per_m2": -2.43, "asymmetry": 0.79}}}, "structure": {"cell": {"a": 5.511, "b": 8.414, "c": 4.378}, "sites": [["Y", "2a", 0, 0, 0], ["Pd", "4f", 0.25, 0.25, 0.5], ["Pd", "4i", 0, 0.342, 0], ["Si", "2c", 0.5, 0, 0.5]], "relaxed_in": "r²SCAN", "starting_structure": "a guess, made by putting other elements into another crystal's structure, and relaxing or resizing it with learned potentials"}, "ground_state": {"method": "r²SCAN", "program": "our DFT code", "energy_above_hull_meV_per_atom": 91, "magnetic_order": "none"}, "notes_on_the_results": {"notes": ["By Löwdin's projections, Pd1's d orbitals hold 9.33 electrons, and dxy + dx²−y² − (dxz + dyz)/2 − dz² is −0.04, with z along the axis of Vzz; Pd2's d orbitals hold 9.34 electrons, and dxy + dx²−y² − (dxz + dyz)/2 − dz² is +0.10, with z along the axis of Vzz. These counts move charge from anions to cations, so they compare only between sites with like neighbours, and to about 0.03 electron. A positive imbalance makes Vzz more positive, but uneven p orbitals, which aren't counted, often outweigh it.", "The gradient at Pd1 and Pd2 is what is left of large parts that cancel. In our repeats of gradients over 0.3 × 10²¹ V/m² that passed our other checks, our DFT code's and VASP's sizes differed by over a quarter at 3 of 36 sites of Pd and 12 of 55 of Pt.", "At Y and Si, a coarser mesh of k-points may change the gradient by up to a quarter, or by 0.04 × 10²¹ V/m² where it is small."]}, "run_times": {"this_property": ["Our DFT code, r²SCAN single point with electric field gradients (6 atoms, 4,096 k-points): 19 s on 16 vCPUs (AMD EPYC).", "Our DFT code, r²SCAN single point with electric field gradients (6 atoms, 1,944 k-points): 37 s on 4 vCPUs (Intel Xeon).", "Our DFT code, r²SCAN single point (6 atoms, 900 k-points): 26 s on 4 vCPUs (Intel Xeon).", "Together these used 9.3 vCPU-minutes."]}}